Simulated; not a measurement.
{"formula": "BaCa2EuSb2O", "space_group": "I4mm", "property": "band gap", "method": {"name": "HSE06, without phonons or spin–orbit coupling", "program": "our DFT code", "known_error": "In our tests on three rock-salt chalcogenides of divalent europium, HSE06's gap was 1 to 1.5 eV narrower than the measured one, and we have no test on its other compounds."}, "notes": ["With divalent europium this gap depends on the code: VASP's is usually about 0.3 eV narrower than our DFT code's.", "HSE06 with spin–orbit coupling isn't set up here for magnets.", "Spin–orbit coupling, which is left out, may change this gap.", "Coordinates of k are in the reciprocal axes of the conventional cell.", "The remaining notes are on the crystal's structure and ground state.", "r²SCAN can make the volume of a compound of divalent Eu 5% too small."], "caution": "The crystal's structure or ground state is in some doubt; see the notes after the results.", "structure": {"cell": {"a": 4.792, "c": 17.362}, "sites": [["Ba", "2a", 0, 0, 0], ["Ca", "4b", 0, 0.5, 0.1748], ["Eu", "2a", 0, 0, 0.3302], ["Sb", "2a", 0, 0, 0.5446], ["Sb", "2a", 0, 0, 0.8036], ["O", "2a", 0, 0, 0.1867]], "relaxed_in": "r²SCAN+rVV10", "starting_structure": "a calculated one from the Open Quantum Materials Database"}, "values": {"band_gap_eV": 0.76, "gap_type": "direct", "valence_top_at": "zone-boundary point k = (0, 0, 1)", "conduction_bottom_at": "zone-boundary point k = (0, 0, 1)", "least_direct_gap_eV": 0.76, "band_gap_with_spin_orbit_eV": null}, "ground_state": {"method": "r²SCAN+rVV10", "program": "our DFT code", "energy_above_hull_meV_per_atom": 7, "band_gap_eV": 0.0, "band_gap_with_spin_orbit_eV": 0.0, "magnetic_order": "ferromagnetic", "kind_of_order_is_decided_in_this_method": false}, "notes_on_the_results": {"notes": ["Both edges belong to the majority spin.", "The structure was relaxed as a metal's, since r²SCAN+rVV10 leaves it no gap.", "The remaining notes are on the crystal's structure and ground state.", "The magnetic order is undecided, since the lowest states are too close to rank with confidence.", "r²SCAN puts europium's filled 4f states too high, which often closes a gap, and then makes its magnetic order unreliable. In that functional the crystal's electrons nearly fill whole bands, so the real one may well be a semiconductor.", "Spin–orbit coupling takes the ground state's density of states at the Fermi level from 0.06 to 0.35 per eV per atom.", "r²SCAN+rVV10 can choose the wrong magnetic order in a metal."]}, "run_times": {"this_property": ["Our DFT code, HSE06 single point with band energies, 3 runs (7 atoms, 72 k-points, spin-polarised): from 56 s to 66 s (both of those: bands at 6 k-points) on 16 vCPUs (Intel Xeon), summing to 3.0 min.", "Our DFT code, PBEsol+U single point, 2 runs (7 atoms, 3×3×3 k-mesh, spin-polarised): 10 to 16 s each on 4 vCPUs (Intel Xeon).", "Our DFT code, PBEsol+U search for the lowest filling of the orbitals (7 atoms, 3×3×3 k-mesh, spin-polarised, light settings): 24 s on 4 vCPUs (Intel Xeon).", "Together these used 52 vCPU-minutes."]}}